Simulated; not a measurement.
{"step": "AlHF* → AlF* + H*", "face": "RhAl(110)", "about": "Part of a network of reactions for the thermal atomic layer deposition of RhAl on itself. The slab was cut from the crystal at rev-vdW-DF2's lattice (a = 2.990 Å), and is 6.4 Å thick, with its lowest 50% of atoms held and Al and Rh outermost. In rev-vdW-DF2 it had the lowest surface energy of 8 endings of 5 low-index faces that aren't polar, each in its smallest cell, at chemical potentials midway between those of the film's equilibria with its two neighbouring solids. In rev-vdW-DF2's tests of this slab with Cl, CO and an adatom, a finer k-mesh than the energies' moved an energy of adsorption by up to 0.04 eV (2.3%), a wider cell (where the site was the same) by 0.009 eV (0.5%), and more held layers by 0.06 eV (3.7%), where the percentages are of those energies' mean size.", "method": "Plane-wave PAW DFT in our DFT code. rev-vdW-DF2 made the structures and vibrations, from starts that learned potentials proposed, and r²SCAN+rVV10, optB88-vdW and RPBE are single points on those structures. optB88-vdW is close kin to rev-vdW-DF2, so their agreement shows little, and RPBE has no dispersion, so it binds large fragments too weakly. A star marks what is adsorbed. Each fragment is alone in its cell on a clean face, where a film that grows is crowded and rough. Energies are electronic, with no zero-point energy unless they say so. The slab is Al32Rh32, with its lowest 32 atoms held, in a cell of 1.01 nm² by 22.5 Å, with a dipole correction. Its k-mesh is 2×2 shifted for structures and 3×3 for energies, which are extrapolated from a Gaussian smearing of 0.2 eV. Each energy had a search for lower electronic states. rev-vdW-DF2's also tested for a magnet, and the other methods have spin only where it found one. Wavenumbers are with the slab held still, so by the reduced mass the stretch of a bond to one of its atoms is too low, by up to about half where that atom is much the lighter. Reactants and products are each at their lowest found, and apart, from runs that aren't among those timed here. Atoms count as bonded within 1.22 times the sum of their covalent radii plus 0.1 Å, and hollows of different stacking aren't told apart.", "search": "The learned potential PET-MAD began 18 scans and 40 guesses with the bonds half made, and refined the lowest, which it also tried at 24 other places. Another learned potential climbed from 32 copies of the lowest tops. DFT tried 1 of the lowest paths, and a lower one may exist. Moves between sites and conformers are taken to be faster than the step. One calculator jumped between all these structures, which is the likely cause of any warning on its trajectory's energy.", "known_errors": ["Against 15 barriers of small molecules on Ru, Rh, Ir and NiAl, derived from measurements (three are those of functionals that match molecular beams, one of them RPBE), the mean absolute error was 0.41 eV (46% of the mean size) in rev-vdW-DF2, 0.50 (55%) in r²SCAN+rVV10, 0.35 (39%) in optB88-vdW and 0.16 (18%) in RPBE. On average rev-vdW-DF2 put the 7 from the gas 0.56 eV (77%) too low, the 5 splittings on the surface 0.29 eV (31%) too low and the 3 recombinations 0.28 eV (22%) too high. In rev-vdW-DF2, 29 differences between them of over 0.2 eV (0.87 on average) were 58% off, and 86% had the right sign. So rev-vdW-DF2 missed our pass mark (0.2 eV and 25%, with differences under 50% off and 85% right in sign). RPBE met it. Trends between faces are barely tested. No measured case had a halogen, a precursor or a large ligand, or was on Mo or a silicide.", "In all 26 whole reactions that were checked against tabulated enthalpies (of metal halides, carbonyls and RuO₄), all four methods put the way from the gaseous precursor to the film too far uphill, by a mean 1.6 to 1.9 eV a molecule (47% to 57% of the mean size). Their spread doesn't show this error, and how it's shared among the steps is unknown.", "A random 162 steps were searched again on PET-MAD alone, about three times as hard and from another seed. In rev-vdW-DF2 its top was over 0.1 eV lower (about 14% of a typical barrier) in 24, and that much higher in 11. Only 10 of the lower ones were converged saddles that lead to the products, and those were at most 0.5 eV lower.", "As a test of the program alone, VASP made r²SCAN+rVV10 single points on the same structures for 1099 steps of smaller fragments without spin. Its barriers differed from our DFT code's by a mean 0.004 eV (0.6% of their mean size), and by at most 0.03."], "outcome": "The top is a saddle that was converged on DFT's forces, with a negative curvature along its mode. DFT relaxations from its two sides gave the structures before and after it. Those could stop at 0.05 eV/Å, so either may be a shelf and no true minimum. The Al–H distance is already 2.05 Å in the minimum before this saddle, as such a bond is stretched in the reactant too.", "top_above_the_reactants_eV": {"rev-vdW-DF2": 0.01, "r²SCAN+rVV10": 0.02, "optB88-vdW": 0.02, "RPBE": 0.02, "range": "0.01 eV, of values near zero (0.01 eV without RPBE)"}, "reaction_energy_eV": {"rev-vdW-DF2": -0.15, "r²SCAN+rVV10": -0.12, "optB88-vdW": -0.14, "RPBE": -0.13, "range": "0.03 eV, 22% of their mean size (0.03 eV without RPBE)", "signs": "agree"}, "rates": {"about": "By transition-state theory, at kT/h over the highest in free energy of the top and the two sides, with no tunnelling, diffusion or count of equivalent paths. Where two fragments meet, a constant is per site, and is to be multiplied by both coverages. The adsorbate's atoms vibrate harmonically on a rigid slab, with imaginary modes and those under 50 cm⁻¹ raised to that, which understates the entropy of what is loosely bound.", "°C": [200, 300, 400], "forward": {"rev-vdW-DF2_zero_point_change_to_the_top_eV": -0.03, "rev-vdW-DF2_prefactor_over_the_top_at_300_°C_per_s": "7.6e+12", "log10_rate_constant_per_s": {"rev-vdW-DF2": [13.0, 13.1, 13.1], "r²SCAN+rVV10": [13.0, 13.0, 13.0], "optB88-vdW": [13.0, 13.0, 13.0], "RPBE": [13.0, 13.0, 13.0], "range": [0.0, 0.1, 0.1], "range_without_RPBE": [0.0, 0.1, 0.1]}}, "backward": {"rev-vdW-DF2_zero_point_change_to_the_top_eV": -0.02, "rev-vdW-DF2_prefactor_over_the_top_at_300_°C_per_s": "1.3e+13", "log10_rate_constant_per_s": {"rev-vdW-DF2": [11.5, 11.9, 12.1], "r²SCAN+rVV10": [11.8, 12.1, 12.3], "optB88-vdW": [11.6, 11.9, 12.1], "RPBE": [11.8, 12.0, 12.2], "range": [0.3, 0.2, 0.2], "range_without_RPBE": [0.3, 0.2, 0.2]}}}, "in_rev-vdW-DF2": {"apart": {"AlHF*": "Al to 2 Al and 2 Rh; H to 1 Rh", "AlF*": "Al to 2 Al and 2 Rh", "H*": "H to 1 Al and 2 Rh"}, "along_the_path": {"before": {"eV_against_the_top_on_the_structures_mesh": -0.01, "parting_Al1–H3_Å": 2.05, "bonded": "Al to 2 Al and 2 Rh; H to 1 Rh"}, "top": {"eV_against_the_top_on_the_structures_mesh": 0.0, "parting_Al1–H3_Å": 2.41, "bonded": "Al to 2 Al and 2 Rh; H to 1 Rh"}, "after": {"eV_against_the_top_on_the_structures_mesh": -0.13, "parting_Al1–H3_Å": 3.2, "bonded": "Al to 2 Al and 2 Rh; H to 2 Rh"}}, "at_the_top": {"bonds_to_the_slab_Å": {"Al1–Rh(s)": [2.39, 2.45], "Al1–Al(s)": [2.9, 2.92], "H3–Rh(s)": [1.64]}, "own_bonds_Å": {"Al1–F2": 1.66}, "bader_charge_e": 0.83, "bader_charges_e": {"Al1": 1.89, "F2": -0.87, "H3": -0.18}, "work_function_eV": {"clean": 5.05, "with_it": 5.4}, "d_band_centre_of_the_bonded_atoms_when_clean_eV": -1.61, "largest_move_of_a_slab_atom_Å": 0.19, "wavenumbers_cm-1": "261i 61 97 170 202 244 245 835 1753", "structure_Å": "Al1 0.00 0.00 1.84; F2 0.03 0.09 3.49; H3 1.02 2.14 1.41; Al(s) -1.78 1.32 -0.08; Al(s) 1.81 -1.22 -0.06; Rh(s) 0.93 1.31 -0.01; Rh(s) -0.81 -1.12 -0.11"}}, "doubts": ["Some of these results are doubtful; see the notes after them."], "notes_on_the_results": {"doubts": ["AlHF* is 0.53 eV higher in rev-vdW-DF2 in the lowest pose found with no bond past the usual limit."]}, "run_times": ["a search for a fragment's poses with the learned potential PET-MAD (67 atoms): 166 s on 16 vCPUs (Intel Xeon).", "a search for a step's saddles with the learned potential PET-MAD (67 atoms): 563 s on 16 vCPUs (Intel Xeon).", "rev-vdW-DF2 search for a saddle and its ends in our DFT code, with the learned potential PET-MAD choosing the steps, 2 runs (67 atoms): 176 to 193 s each on 16 vCPUs (Intel Xeon).", "rev-vdW-DF2 relaxation of a slab in our DFT code (64 atoms): 21 s on 16 vCPUs (AMD EPYC).", "rev-vdW-DF2 single point on a slab in our DFT code, with a search for lower electronic states, 3 runs (64 to 67 atoms): 12 to 524 s each on 16 vCPUs (AMD EPYC, Intel Xeon).", "r²SCAN+rVV10 single point on a slab in our DFT code, with a search for lower electronic states, 2 runs (64 to 67 atoms): 55 to 152 s each on 16 vCPUs (AMD EPYC, Intel Xeon).", "optB88-vdW single point on a slab in our DFT code, with a search for lower electronic states, 2 runs (64 to 67 atoms): 19 to 37 s each on 16 vCPUs (AMD EPYC).", "RPBE single point on a slab in our DFT code, with a search for lower electronic states, 2 runs (64 to 67 atoms): 16 to 40 s each on 16 vCPUs (AMD EPYC, Intel Xeon).", "searches for saddles and their ends with a learned potential, and not DFT (67 atoms): 14 s on one shared H100.", "rev-vdW-DF2 force constants of an adsorbate by finite differences in our DFT code (67 atoms): 200 s on 16 vCPUs (Intel Xeon)."]}